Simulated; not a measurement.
{"formula": "Zr3Co2Rh", "space_group": "P4/mmm", "property": "orbital make-up of the electronic states", "method": {"name": "r²SCAN, with Löwdin's projections of the states", "program": "our DFT code", "known_error": "In our tests on 61 crystals, our DFT code and VASP agreed within 0.05 eV on a centre and 1 point on a share nine times in ten, but another choice of orbitals often changes a share by 10 to 60% of itself, and typically moves a centre by 0.1 eV, or by 0.3 for an early metal's d and 0.7 for a metal's p."}, "notes": ["Our DFT code projects the states on free atoms' orbitals, made orthogonal by Löwdin's method, and our own script averages over energy, so counts and shares are approximate.", "A shell's centre is the mean energy of the middle 80% of its filled states, over all its element's atoms, and its marks are the means around their 10% and 90% points. Its count includes its share of the bonds, so a formally empty shell has one too.", "Energies are from the Fermi level, and states are counted down to −12 eV, or −17 for Zr 4d. A shell may have gaps between its marks, so its centre is a mean and needn't be a level. Weight in a distant band can pull a mark far out, and the centre too.", "Densities of states are of both spins, and are converged to about 5%, except beside narrow peaks and in dips. Those at the Fermi level are averaged over about 0.1 eV, so beside a steep edge they take in its tail.", "The rest of the states lies in shells that aren't named, such as most elements' outer s, or in no orbital, as between the atoms. Most metals' empty p shells aren't projected on, so their neighbours' counts and shares take in part of that weight.", "The remaining notes are on the crystal's structure and ground state.", "r²SCAN puts the magnetic metals Cr, Fe and Co too low in energy beside many of their compounds, so one that has been made can seem unstable, most of all where that element is among its competing phases.", "r²SCAN can give a metal moments that are too large, or that the real one lacks, and can choose the wrong order."], "values": {"filled_shells": {"Zr 4d": {"electrons_per_atom": 3.1, "centre_eV": -2.56, "lower_mark_eV": -4.5, "upper_mark_eV": -0.5}, "Co 3d": {"electrons_per_atom": 7.7, "centre_eV": -2.54, "lower_mark_eV": -3.9, "upper_mark_eV": -1.4}, "Rh 4d": {"electrons_per_atom": 8.3, "centre_eV": -3.26, "lower_mark_eV": -4.5, "upper_mark_eV": -1.7}}, "states_at_the_fermi_level_per_eV_per_atom": 0.62, "mean_states_per_eV_per_atom_in_ranges_from_the_fermi_level": {"−1.5 to 0 eV": 0.64, "−0.3 to 0 eV": 0.58, "0 to 0.3 eV": 0.79, "0 to 1.5 eV": 1.07}, "shares_at_the_fermi_level_percent": {"Zr 4d": 63, "Co 3d": 12, "Rh 4d": 12, "the rest": 14}, "states_at_the_fermi_level_per_eV_per_atom_of_its_element": {"Zr 4d": 0.78, "Co 3d": 0.22, "Rh 4d": 0.43}}, "structure": {"cell": {"a": 3.247, "c": 9.642}, "sites": [["Zr", "1a", 0, 0, 0], ["Zr", "2g", 0, 0, 0.3287], ["Co", "2h", 0.5, 0.5, 0.1675], ["Rh", "1d", 0.5, 0.5, 0.5]], "relaxed_in": "r²SCAN", "starting_structure": "a calculated one from the Alexandria database"}, "ground_state": {"method": "r²SCAN", "program": "our DFT code", "energy_above_hull_meV_per_atom": 17, "magnetic_order": "ferromagnetic"}, "notes_on_the_results": {"notes": ["Within 1.5 eV of the Fermi level the density of states, per eV and atom and averaged over about 0.1 eV, is highest (1.76) at +1.35 eV. Within 1.5 eV of the Fermi level it is lowest (0.45) at −0.60 eV."]}, "run_times": {"this_property": ["Our DFT code, r²SCAN single point with density of states (6 atoms, 484 k-points, 2,800-point k-mesh for the density of states, spin-polarised): 28 s on 16 vCPUs (AMD EPYC)."]}}